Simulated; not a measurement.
{"formula": "SrPd2ZnGa", "space_group": "I-4m2", "property": "plasma frequency and Fermi velocity", "method": {"name": "r²SCAN", "program": "The DFT code and BoltzTraP2 26.3.1", "known_error": "In our tests on 28 metals, its plasma frequencies missed the measured ones by 13% in the median and were mostly too high, most of all in the magnets Fe and FeSn, at 1.7 and 2.6 times the measured."}, "notes": ["BoltzTraP2 interpolated the bands from 180 irreducible k-points. The sums over the Fermi surface are at 300 K, without spin–orbit coupling. The plasma frequency is Drude's, unscreened. All electrons are taken to have one mean free path λ, which isn't calculated. Correlations that make electrons heavier are left out."], "caution": "The crystal's structure or ground state is in some doubt; see the notes after the results.", "values": {"plasma_frequency_eV": 5.41, "rms_fermi_velocity_1e5_m_per_s": 7.63, "resistivity_times_mean_free_path_1e-16_ohm_m2": 13.5, "lowest_plasma_frequency_eV": 3.92, "highest_plasma_frequency_eV": 6.01, "resistivity_times_mean_free_path_along_best_axis_1e-16_ohm_m2": 11.2, "resistivity_times_mean_free_path_along_worst_axis_1e-16_ohm_m2": 22.9}, "structure": {"cell": {"a": 4.325, "c": 10.741}, "sites": [["Sr", "2a", 0, 0, 0], ["Pd", "4e", 0, 0, 0.3731], ["Zn", "2c", 0, 0.5, 0.25], ["Ga", "2d", 0, 0.5, 0.75]], "relaxed_in": "r²SCAN", "starting_structure": "a calculated one from the Alexandria database"}, "ground_state": {"method": "r²SCAN", "program": "dft", "energy_above_hull_meV_per_atom": 66, "magnetic_order": "none"}, "notes_on_the_results": {"notes": ["The plasma frequency is 6.01 eV in the ab plane and 3.92 along c, with a root mean square of 5.41. On their own k-mesh, these sums have 0.39 states per eV and atom at the Fermi level.", "The resistivity times λ is 11.2 × 10⁻¹⁶ Ω m² in the ab plane and 22.9 along c, with a harmonic mean of 13.5.", "The remaining notes are on the crystal's structure and ground state.", "Another structure of this formula, one from our own calculations in space group P4/nmm, lies 63 meV per atom below the crystal."]}, "run_times": {"this_property": ["r²SCAN single point with band energies, 3 runs (5 atoms, 512 k-points): from 15 s (bands at 89 k-points) to 45 s (bands at 320 k-points) on 4 vCPUs (AMD EPYC), summing to 81 s.", "BoltzTraP2, band interpolation and Boltzmann transport, 2 runs (5 atoms, 5 bands): 14 s (89 irreducible k-points) and 15 s (180 irreducible k-points) on 4 vCPUs (Intel Xeon).", "Together these used 7.3 vCPU-minutes."]}}